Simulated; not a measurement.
{"formula": "C15H16N2O", "space_group": "Cc", "property": "refractive index and optical absorption", "method": {"name": "r²SCAN+rVV10 by independent particles, moved to HSE06's gap, without excitons, local fields, phonons or spin–orbit coupling", "program": "dft", "known_error": "In our tests on three crystals of molecules or rare-gas atoms the refractive index was 6 to 9% too high, partly because their relaxed cells are denser than the measured ones."}, "notes": ["Local fields, which are strong in a molecule or a molecular ion, would lower the index most along its bonds, and can halve the birefringence, though they hardly changed a carbonate's.", "The onsets rest on HSE06's gap, which is too narrow in such crystals, and leave out excitons, which lower a real edge and so take back much of that error, or reverse it. In our two tests, that gap lay 0.3 and 0.4 eV above the measured edge of absorption.", "Coordinates of k are in the reciprocal axes of the conventional cell.", "The remaining notes are on the crystal's structure and ground state.", "In a crystal of molecules, the gap in r²SCAN+rVV10 was typically 35 to 45% narrower than by G₀W₀ in our tests."], "structure": {"cell": {"a": 6.609, "b": 17.589, "c": 10.294, "beta": 106.25}, "sites": [["C", "4a", 0, 0.0009, 0], ["C", "4a", 0.0084, 0.2281, 0.9193], ["C", "4a", 0.0163, 0.4315, 0.7521], ["C", "4a", 0.0671, 0.4235, 0.2238], ["C", "4a", 0.0731, 0.2902, 0.733], ["C", "4a", 0.0983, 0.4987, 0.7079], ["C", "4a", 0.1108, 0.3713, 0.7073], ["C", "4a", 0.1824, 0.1842, 0.8832], ["C", "4a", 0.1771, 0.3722, 0.1671], ["C", "4a", 0.2412, 0.4748, 0.6355], ["C", "4a", 0.2663, 0.2402, 0.7969], ["C", "4a", 0.2862, 0.1592, 0.3283], ["C", "4a", 0.3169, 0.3975, 0.0955], ["C", "4a", 0.3533, 0.4742, 0.0778], ["C", "4a", 0.3632, 0.0767, 0.3333], ["H", "4a", 0.041, 0.0462, 0.4433], ["H", "4a", 0.1468, 0.0241, 0.0659], ["H", "4a", 0.1093, 0.1345, 0.8245], ["H", "4a", 0.1532, 0.3117, 0.176], ["H", "4a", 0.1621, 0.1694, 0.2339], ["H", "4a", 0.2246, 0.1722, 0.4136], ["H", "4a", 0.2264, 0.0397, 0.2937], ["H", "4a", 0.2991, 0.1634, 0.9734], ["H", "4a", 0.327, 0.2138, 0.7197], ["H", "4a", 0.3247, 0.3627, 0.5866], ["H", "4a", 0.3907, 0.2755, 0.861], ["H", "4a", 0.3983, 0.3561, 0.05], ["H", "4a", 0.4347, 0.0595, 0.4383], ["H", "4a", 0.4269, 0.4547, 0.4278], ["H", "4a", 0.4607, 0.0957, 0.7803], ["H", "4a", 0.4784, 0.2374, 0.1393], ["O", "4a", 0.4248, 0.287, 0.5094], ["N", "4a", 0.2458, 0.3967, 0.6366], ["N", "4a", 0.4564, 0.2124, 0.3344]], "relaxed_in": "r²SCAN+rVV10", "starting_structure": "a measured one from the Crystallography Open Database"}, "values": {"refractive_index_at_long_wavelengths": 1.79, "electronic_permittivity": 3.19, "refractive_index_at_589_nm": 1.84, "refractive_index_at_589_nm_by_polarisation": {"at 52° from c": 1.59, "at 36° from a": 1.9, "along b": 1.99}, "birefringence_at_long_wavelengths": 0.337, "birefringence_at_589_nm": 0.395, "abbe_number": 21, "onset_of_direct_absorption_at_1_per_μm_eV": 4.03, "onset_above_band_gap_eV": 0.01, "onset_of_direct_absorption_at_10_per_μm_eV": 4.36, "direct_absorption_at_589_nm_per_μm": 0, "efficiency_of_an_ideal_solar_cell_0.5_μm_thick_by_direct_absorption_percent": 0.0}, "ground_state": {"method": "r²SCAN+rVV10", "program": "dft", "energy_above_hull_meV_per_atom": 125, "magnetic_order": "none"}, "notes_on_the_results": {"notes": ["Every transition is moved up by 0.70 eV, which makes the least direct gap 4.03 eV, as in HSE06. That is also its band gap.", "The transition across r²SCAN+rVV10's least direct gap, at the zone-boundary point k = (0.5, 0.5, 0), is weak: its Kane energy 2|p|²/m is 0.41 eV, as a mean over polarisations. The first transition at that point whose mean Kane energy is 1 eV or more lies 0.79 eV higher.", "Some polarisation reaches 1 per μm at 4.03 eV, and at 4.72 eV all of them do, a spread of 0.69 eV. The first polarisation lies at 29° from a and the last at 45° from c, 90° apart.", "Up to 11 eV, the mean ε₂, smoothed by 0.1 eV, has peaks of 2.8 at 4.5 eV, 4.1 at 5.1 eV, 2.2 at 6.3 eV and 1.3 at 8.1 eV.", "The remaining notes are on the crystal's structure and ground state.", "Its volume ends 6% smaller than in the measured structure from which it began. The calculation leaves out thermal and zero-point expansion."]}, "run_times": {"this_property": ["HSE06 single point with band energies (68 atoms, 12 k-points, bands at 4 k-points): 53 s on 16 vCPUs (Intel Xeon).", "r²SCAN+rVV10 single point with independent-particle optics (68 atoms, 45 k-points, 242 bands, k·p interpolation between the k-points): 84 s on 16 vCPUs (Intel Xeon).", "r²SCAN+rVV10 single point with independent-particle optics (68 atoms, 45 k-points, 1 k-point for the optics, 91 empty bands): 28 s on 16 vCPUs (AMD EPYC).", "Together these used 44 vCPU-minutes."]}}